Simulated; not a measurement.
{"formula": "BiUVO6", "space_group": "P-31c", "property": "relaxed structure and formation energy", "method": {"name": "r²SCAN+U (U = 1 eV on uranium and 1 eV on V)", "program": "dft", "known_error": "On oxides and halides of Ce and uranium in our tests, it missed measured formation enthalpies by 0.04 eV per atom on average."}, "notes": ["A learned potential took the relaxation's first steps, and DFT finished it. No distortion of lower symmetry was looked for, except any that an order of spins or orbitals brings, so the crystal may be unstable against one.", "The values with spin–orbit coupling rest on a further run, with no atom moved and the spins started along c. All the others leave it out. Without spin–orbit coupling, the formation energy of a compound of Pb or Bi is probably too low.", "The hull is built from a list of measured and predicted phases of these elements, in the same method. Most of those were relaxed by a learned potential and then loosely by DFT, which in a few left the potential's cell as it was.", "The energies of the metals with a U, and of O₂, F₂ and Cl₂, each have a shift that is fitted to measured formation enthalpies.", "Our list of phases has no other structure of this formula, so none was compared.", "Uranium has no stable isotope, so this crystal is radioactive.", "The formation energy isn't corrected for spin–orbit coupling.", "In our tests on oxides, the gap in r²SCAN with a U missed measured ones by 0.5 eV on average, and was about as often too wide as too narrow.", "With spin–orbit coupling a gap in r²SCAN+U is usually too narrow, so it needn't be nearer the real one than the gap without.", "r²SCAN+U can choose the wrong magnetic order, or give one to a crystal that really has none."], "caution": "Some of these results are doubtful; see the notes after them.", "structure": {"cell": {"a": 5.414, "c": 9.896}, "sites": [["Bi", "2b", 0, 0, 0], ["U", "2c", "1/3", "2/3", 0.25], ["V", "2d", "2/3", "1/3", 0.25], ["O", "12i", 0.0099, 0.3624, 0.6402]], "relaxed_in": "r²SCAN+U (U = 1 eV on uranium and 1 eV on V)", "before_relaxation": {"source": "a calculated one from the Alexandria database", "space_group": "P-31c", "cell": {"a": 5.454, "c": 9.988}, "sites": [["Bi", "2b", 0, 0, 0], ["U", "2c", "1/3", "2/3", 0.25], ["V", "2d", "2/3", "1/3", 0.25], ["O", "12i", 0.0094, 0.3627, 0.6401]]}}, "values": {"formation_energy_eV_per_atom": -2.488, "energy_above_hull_meV_per_atom": 108, "band_gap_eV": 0.86, "gap_is_direct": false, "least_direct_gap_eV": 0.91, "density_g_per_cm3": 7.85, "volume_Å3_per_atom": 13.95, "magnetic_order": "antiferromagnetic", "kind_of_order_is_decided_in_this_method": false, "net_moment_μB_per_formula_unit": 0.0, "band_gap_with_spin_orbit_eV": 0.71, "dimensions_of_bonding": 3, "is_polar": false, "nearest_neighbours_Å": {"V–O": 2.02, "U–O": 2.09, "Bi–O": 2.38}, "neighbours": {"Bi": "6 O at 2.38 Å [BiO₆ octahedron]", "U": "6 O at 2.09 Å [UO₆ octahedron, angles 79 to 95°]", "V": "6 O at 2.02 Å [VO₆ octahedron, angles 83 to 94°]", "O": "1 V at 2.02 Å, 1 U at 2.09 Å and 1 Bi at 2.38 Å"}, "shortest_distances_of_other_pairs_Å": {"U–V": 3.13, "Bi–U": 3.99, "Bi–V": 3.99}, "lowest_mixture_of_other_formulas": [{"formula": "Bi6V3O16", "space_group": "Pnma", "share_of_atoms": 0.397, "formation_energy_eV_per_atom": -1.861, "structure_is_from": "the Materials Project"}, {"formula": "UVO4", "space_group": "Pbcn", "share_of_atoms": 0.286, "formation_energy_eV_per_atom": -3.116, "structure_is_by_analogy": true}, {"formula": "U2O5", "space_group": "C2/c", "share_of_atoms": 0.222, "formation_energy_eV_per_atom": -3.477, "structure_is_by_analogy": true}, {"formula": "BiVO4", "space_group": "I4_1/a", "share_of_atoms": 0.095, "formation_energy_eV_per_atom": -2.045, "structure_is_from": "the Materials Project"}], "energy_above_that_mixture_meV_per_atom": 108}, "notes_on_the_results": {"notes": ["Through its 6 O, Bi shares corners with 6 U and 6 V. Through its 6 O, U shares edges with 3 V, and corners with 6 Bi. Through its 6 O, V shares edges with 3 U, and corners with 6 Bi.", "The formation energy is relative to rhombohedral Bi, uranium's fitted energy, V's fitted energy and O₂'s fitted energy.", "The magnetic order is undecided, since the lowest states are too close to rank with confidence.", "The gap depends on the order: in r²SCAN+U and on the same k-points, another state, with a net moment of 2.0 μB per formula unit, has a gap that is 0.12 eV narrower.", "Occupations of the f and d shells' natural orbitals, out of 1 for each spin, with U = 1 eV on uranium and 1 eV on V: U, majority 0.30 × 3, 0.13 × 3, 0.02 and minority 0.29, 0.26 × 2, 0.13, 0.12 × 2, 0.01; V, majority 0.94 × 2, 0.26 × 2, 0.13 and minority 0.22 × 2, 0.10, 0.08 × 2.", "The electrons with a U may settle in several states, and this is the lowest that a search found in this cell.", "The band gap is indirect, from a point near k = (0.66, −0.33, 0.05) to A. The least direct gap lies at a point near k = (0, 0, 0.28). Here k is in the reciprocal axes of the conventional cell.", "Spin–orbit coupling changes the gap by at most a third, and on average narrows the direct gaps by under a third of the least one, so the bands are taken not to be inverted by it."]}, "run_times": {"relaxation_and_ground_state": ["The learned potential PET-OMat, first guess at the structure, which DFT may not use (18 atoms): 8 s on 4 vCPUs (AMD EPYC).", "r²SCAN+U single point, 14 runs (18 atoms): from 6 s (75 k-points, light settings) to 5.2 min (48 k-points, spin-polarised) on 4 vCPUs (AMD EPYC), summing to 16 min.", "r²SCAN+U single point, 7 runs (spin-polarised): from 13 s (18 atoms, 192 k-points) to 43 s (36 atoms, 54 k-points, light settings) on 16 vCPUs, summing to 3.6 min.", "r²SCAN+U search for the lowest filling of the orbitals, 2 runs (18 atoms, 12 k-points, spin-polarised, light settings): 7 s to 1.8 min each on 4 vCPUs (AMD EPYC).", "r²SCAN+U relaxation (18 atoms, 75 k-points, spin-polarised, 5 steps): 27 s on 16 vCPUs (AMD EPYC).", "r²SCAN+U single point with band energies, 4 runs (18 atoms, spin-polarised): from 22 s (196 k-points, bands at 12 k-points) to 41 s (196 k-points, bands at 73 k-points) on 16 vCPUs, summing to 1.9 min.", "r²SCAN+U+SOC single point with band energies, 2 runs (18 atoms, 75 k-points): 68 s (bands at 12 k-points) and 8.2 min (with a search for the band edges over many further k-points) on 16 vCPUs.", "Together these used 5.2 vCPU-hours."]}}